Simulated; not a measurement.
{"film": "amorphous In–Ga–Sn–Zn oxide (In:Ga:Sn:Zn = 2:1:1:2)", "defect": "one added H", "series": "Added H atoms in amorphous In–Ga–Sn–Zn oxide (In:Ga:Sn:Zn = 2:1:1:2), from site to site", "method": "Plane-wave PAW DFT in our DFT code, at the one k-point (¼, ¼, ¼) and at the film's own fixed lattice. r²SCAN found the structures, with the middle of a smooth cutoff at 330 eV in the searches and then at 540 eV. HSE06, DD-PBE0 and HISS are single points at those structures, at 510 eV. DD-PBE0 has 1/ε∞ = 0.259 of exact exchange, by the film's calculated ε∞, and HISS is a double range-separated hybrid. An even number of electrons was relaxed without spin, and then tested for a lower magnetic state in r²SCAN, but in the hybrids only at saddles with a narrow gap. \"HSE06, relaxed\" is no single point, but has each structure converged again in HSE06. At each charge DFT relaxed starting structures about the site, and for a full shell that stayed there a learned potential proposed more. The lowest form at the site was taken, which needn't be the lowest in the cell. Where hops were searched, it then settled, step by step, into any lower minimum that it reaches with its electrons kept, either over less than 0.2 eV or, if that minimum is no hop away, by a way no higher than its lowest hop. Values are for the settled form unless they say otherwise. H was searched throughout one sphere, of radius 3.5 Å about an O, so its forms lie at different places. At +1 it's a hydroxyl. At −1 it was searched as H⁻ on metal, and separately as a hydroxyl beside two electrons that metals trap within 4.2 Å of the H, and a level takes the lower of those in each method unless it says otherwise. That second search mostly began by drawing two metals together as the O between them made way, or by making room for a lone pair on any Sn, Sb or Ge. It had no learned potential, hops or settling, so how fast its form arises is unknown, and charge 0 wasn't started from it. A hop moves an O or H by over 1.5 Å to another site, or changes what an H is bonded to. It keeps any trapped electrons at every minimum and saddle on its way, and in r²SCAN has a barrier back of at least 0.15 eV. Its barrier is r²SCAN's highest saddle over the start, with no zero-point energy or correction for images. Where it has several, those within 0.1 eV of that one were tested too, and some lower ones, as where its prefactor is large. Its rate adds the waiting time over any of them that lengthens the wait by a quarter or more in some method. An untested one may still be the slowest. A rate is along that one way, and counts no time in any minimum but the start. A hop's end may fall further. A single hop may be undone, so these aren't the activation energies of diffusion. Climbing-image nudged elastic bands (NEBs) ran towards the likeliest neighbouring minima. A saddle was sought at each hump, and any that converged was relaxed down both sides, until saddles, or NEBs with no hump, joined the two ends, or a few rounds had run. The lowest hops found are given, with each sort of end in turn. Rates are from harmonic transition-state theory with quantum modes and no thermal expansion, times Skodje and Truhlar's tunnelling factor for a parabolic barrier. A prefactor is one saddle's rate divided by exp(−barrier/kT), so it includes the zero-point energy, which the barrier leaves out. Every method's rate has r²SCAN's prefactor, in which any other mode within 15 cm⁻¹ of zero counts as 15. The modes are the whole cell's, at the lower cutoff. Structures and charges are r²SCAN's. A metal counts as bonded to O and to H within 2.65 and 2.45 Å for In, 2.35 and 2.2 Å for Ga, 2.6 and 2.35 Å for Sn and 2.5 and 2.25 Å for Zn. A bond to O is broken or made if it passes that by 0.15 Å on both sides. Coordinates are in Å from the O, the vacant site, the H or the middle of two H.", "film's_making": "The film is modelled by 6 cubic and periodic cells of 145 atoms, with no surface and no hydrogen of their own. They're fully oxidised (In at +3, Ga at +3, Sn at +4, Zn at +2), so no cation dopes them, and they have no carriers. A learned potential cooled each from a melt, at 30 K/ps from 1,900 to 700 K, at no pressure. Its cations began mixed at random, and cells so small can't show whether they would separate. 1 more of this film's cells was dropped for beginning to crystallise. r²SCAN relaxed the cells to zero pressure, though a cube keeps a shear stress, mostly of 1 to 2 GPa, and aged them: it put a vacancy (neutral, and +2) or a proton at each O, or a hydride beside each metal atom, relaxed, undid that and relaxed again, and kept forms that were over 0.04 eV lower with no O–O or metal–metal bond. A wider search can still find lower ones. A sputtered or ALD film isn't made so, and its structure may differ.", "known_errors": "A random sample of defects was repeated, across some tens of amorphous oxides of In or Sn with various other cations. At the same structures, 55 r²SCAN barriers differed in VASP by 0.04 eV (root mean square; 5% of their mean). Against the RPA at the same structures, 227 barriers differed by 14% of their mean in r²SCAN, 8% in HSE06, 7% in DD-PBE0 and 18% in HISS (root mean squares). On average r²SCAN's were 7% lower, and HISS's 7% higher. The following tests are of the same methods in amorphous In–Ga–Zn oxides, and not in this film. At 34 sites r²SCAN's search was repeated with twice the effort and another seed. Of their 50 lowest barriers, 37 stayed within 0.05 eV. The rest moved by a median of 24%, and three several-fold, mostly as the defect began in another form. At the full cutoff and with opposite finite differences, 12 hops' r²SCAN prefactors moved by 0.08 of a decade (root mean square; 20%), but the harmonic approximation itself wasn't tested. Converged again in cells eight times as large, in r²SCAN at the lower cutoff, 61 barriers moved by 0.10 eV (root mean square; 12% of their mean), and most where the defect rearranges the film widely. Nine more had saddles whose filled level lay over r²SCAN's conduction edge or within 0.3 eV of it, and at least four of those ionised. Even with their electrons kept at the defect, the nine fell by 25% on average (17% in HSE06 at those structures), and two by over 75%. ", "lab_check": "Nothing that this method gives for defects in this film has been checked against measurements. Against six measured amorphous oxides with Sn or Mg, HSE06's gaps were on average 31% too narrow, and HISS's and DD-PBE0's 12 and 15% off (root mean squares). What follows is of the same method in oxides of In, Ga and Zn alone. We found no measurement of single hops in a film, or of H⁻'s, so only H⁺'s long-range diffusion was tested. For H⁺ in crystalline In₂O₃, HSE06's diffusivity at 450 °C was 6 times the measured one, within our bar of 30 times, but its activation energy was 44% (0.21 eV) too high, which misses our bar of 25%. In amorphous InGaZnO₄, HSE06's diffusivity (a geometric mean of eight cells) was off from four measured ones by a factor of 12 (from the logarithms' root mean square), within the bar of 30, being about 12 times too low at 100 °C and 19 times too high at 400. Its activation energy was 54% (0.44 eV) over the slope through those four, which misses the bar of 25%, and the other methods' were 46 to 68% over. The search was widened after the first comparison, in which HSE06 had a factor of 14 and 61%. The four are from one study, by way of a later paper's figure, of films rich in H whose ratio we took to be 1:1:1, and don't lie on one line: deuterium's slope up to 200 °C is 0.89 eV, and H's from 300 °C is 1.29. In crystalline ZnO, where we set no bar as measured slopes disagree, HSE06's diffusivity at 300 °C was about 85 times two measured ones, which traps may lower. Models of films' anneals and transistors' drift that were built on like calculations have missed their tests against measurements.", "cell": {"atoms": "In20 Ga10 Sn10 Zn20 O85", "side_Å": 12.21, "film's_density_g/cm³": 6.36}, "site": "cell 6, site 66, an O that was chosen at random, apart from its cell's others", "charges": [{"charge": "+1", "start": {"hydrogen_is": "a hydroxyl", "hydrogen": [{"nearest_O_Å": 0.971, "next_O_Å": 1.97, "between_those_O_Å": 2.87, "nearest_O's_metals": "In at 2.17 Å (6 O), In at 2.19 Å (6 O)", "Bader_charge_e": 0.58}]}, "search": "17 relaxations at neighbouring places, 26 NEBs and 33 saddles, after pooling with another search in this cell", "hops": [{"hop": "the proton moves to another O", "saddles_on_the_way": 3, "at_the_highest": "H turns on its O", "H_moves_Å": [3.35], "film's_change": {"furthest_move": "Zn by 0.94 Å", "move_over_0.5_Å": "1 Zn", "bonds_broken": "1 Zn–O", "bonds_made": "1 In–O and 1 Zn–O"}, "saddle": {"its_unstable_mode_moves_most": "H", "hydrogen": [{"nearest_O_Å": 0.963, "next_O_Å": 2.38, "between_those_O_Å": 2.96, "nearest_O's_metals": "Sn at 2.09 Å (6 O), In at 2.22 Å (6 O)", "Bader_charge_e": 0.53}], "atoms_within_3.5_Å_of_the_moving_H_xyz": "H 0.00 0.00 0.00; O -0.06 -0.23 0.93; In 0.12 1.56 -1.76; O -1.98 0.77 -1.08; Sn -0.66 -2.21 0.68; O 1.76 1.73 -0.38; O -0.71 -2.11 -1.34; In 1.55 1.01 1.84; O 2.45 -0.76 -1.29; Zn -2.11 -1.00 -2.05; O -2.61 -1.58 0.74; In -3.00 0.57 0.93; O 1.20 -2.79 1.16; O 0.50 2.89 1.59; O 0.60 0.08 -3.30", "imaginary_wavenumber_cm⁻¹": 403}, "end": {"hydrogen_is": "a hydroxyl", "hydrogen": [{"nearest_O_Å": 1.019, "next_O_Å": 1.64, "between_those_O_Å": 2.65, "nearest_O's_metals": "Sn at 2.11 Å (6 O), In at 2.24 Å (6 O), In at 2.60 Å (7 O)", "Bader_charge_e": 0.6}]}, "end_over_the_start_eV": {"r²SCAN": 0.22, "HSE06": 0.24, "DD-PBE0": 0.25, "HISS": 0.32, "HSE06, relaxed": 0.25}, "barrier_eV": {"r²SCAN": 0.59, "HSE06": 0.61, "DD-PBE0": 0.62, "HISS": 0.7, "HSE06, relaxed": 0.62}, "barrier's_range_across_methods": {"eV": 0.11, "percent_of_their_mean": 17}, "zero-point_change_eV": -0.03, "other_saddles_that_slow_it": [{"over_r²SCAN's_highest_eV": {"r²SCAN": -0.09, "HSE06": -0.06, "DD-PBE0": -0.07, "HISS": -0.07}, "imaginary_wavenumber_cm⁻¹": 68, "zero-point_change_eV": -0.03, "prefactor_THz": {"100 °C": 13.0, "250 °C": 12.0, "400 °C": 11.0}}], "rates": {"100 °C": {"prefactor_THz": 11.0, "log10_of_the_rate_per_second": {"r²SCAN": 5.0, "HSE06": 4.8, "DD-PBE0": 4.6, "HISS": 3.5, "HSE06, relaxed": 4.6}, "range_in_decades": 1.5, "H's_rate_over_D's": 1.4}, "250 °C": {"prefactor_THz": 9.7, "log10_of_the_rate_per_second": {"r²SCAN": 7.2, "HSE06": 7.0, "DD-PBE0": 6.9, "HISS": 6.1, "HSE06, relaxed": 6.9}, "range_in_decades": 1.1, "H's_rate_over_D's": 1.3}, "400 °C": {"prefactor_THz": 9.3, "log10_of_the_rate_per_second": {"r²SCAN": 8.4, "HSE06": 8.3, "DD-PBE0": 8.2, "HISS": 7.6, "HSE06, relaxed": 8.2}, "range_in_decades": 0.8, "H's_rate_over_D's": 1.3}}, "notes": ["Its rates, and H's over D's (in r²SCAN), count the other saddle given too, while the barrier and the prefactor beside them are those of r²SCAN's highest alone. A height over it is from single points at both saddles, as the search left them, with spin tested only at a narrow gap. Relaxed HSE06 takes HSE06's."]}, {"hop": "the proton moves to another O", "saddles_on_the_way": 4, "H_moves_Å": [3.17], "film's_change": {"furthest_move": "Zn by 1.02 Å", "move_over_0.5_Å": "2 Zn, 2 O and 1 In", "bonds_broken": "1 In–O and 1 Zn–O", "bonds_made": "1 In–O and 2 Zn–O"}, "saddle": {"its_unstable_mode_moves_most": "H", "hydrogen": [{"nearest_O_Å": 1.18, "next_O_Å": 1.25, "between_those_O_Å": 2.39, "nearest_O's_metals": "Zn at 1.98 Å (4 O), In at 2.18 Å (6 O), In at 2.21 Å (5 O)", "Bader_charge_e": 0.58}], "atoms_within_3.5_Å_of_the_moving_H_xyz": "H 0.00 0.00 0.00; O 0.91 0.54 -0.52; O -1.12 -0.56 0.10; In -0.40 -0.23 -2.08; Zn 2.26 -0.28 0.68; In -1.67 1.21 1.33; O 1.30 -1.99 1.04; In -0.80 -2.17 1.57; In 1.18 2.70 -0.11; O -1.39 1.68 -2.04; O -1.16 -0.27 2.79; O -0.41 2.86 1.13; O 2.72 1.61 1.04; O 1.56 -1.24 -2.71", "imaginary_wavenumber_cm⁻¹": 781}, "end": {"hydrogen_is": "a hydroxyl", "hydrogen": [{"nearest_O_Å": 0.977, "next_O_Å": 1.89, "between_those_O_Å": 2.69, "nearest_O's_metals": "Zn at 2.08 Å (4 O), In at 2.20 Å (6 O), In at 2.28 Å (5 O)", "Bader_charge_e": 0.57}]}, "end_over_the_start_eV": {"r²SCAN": 0.48, "HSE06": 0.48, "DD-PBE0": 0.48, "HISS": 0.48, "HSE06, relaxed": 0.49}, "barrier_eV": {"r²SCAN": 0.73, "HSE06": 0.75, "DD-PBE0": 0.76, "HISS": 0.82, "HSE06, relaxed": 0.76}, "barrier's_range_across_methods": {"eV": 0.09, "percent_of_their_mean": 11}, "zero-point_change_eV": -0.11, "other_saddles_that_slow_it": [{"over_r²SCAN's_highest_eV": {"r²SCAN": -0.03, "HSE06": -0.1, "DD-PBE0": -0.1, "HISS": -0.2}, "imaginary_wavenumber_cm⁻¹": 275, "zero-point_change_eV": -0.02, "prefactor_THz": {"100 °C": 21.0, "250 °C": 20.0, "400 °C": 20.0}}, {"over_r²SCAN's_highest_eV": {"r²SCAN": -0.04, "HSE06": -0.07, "DD-PBE0": -0.07, "HISS": -0.1}, "imaginary_wavenumber_cm⁻¹": 80, "zero-point_change_eV": 0.0, "prefactor_THz": {"100 °C": 2.7, "250 °C": 2.7, "400 °C": 2.7}}], "rates": {"100 °C": {"prefactor_THz": 44.0, "log10_of_the_rate_per_second": {"r²SCAN": 2.9, "HSE06": 3.0, "DD-PBE0": 2.9, "HISS": 2.3, "HSE06, relaxed": 2.8}, "range_in_decades": 0.7, "H's_rate_over_D's": 1.4}, "250 °C": {"prefactor_THz": 17.0, "log10_of_the_rate_per_second": {"r²SCAN": 5.6, "HSE06": 5.6, "DD-PBE0": 5.5, "HISS": 5.1, "HSE06, relaxed": 5.5}, "range_in_decades": 0.5, "H's_rate_over_D's": 1.4}, "400 °C": {"prefactor_THz": 10.0, "log10_of_the_rate_per_second": {"r²SCAN": 7.0, "HSE06": 7.0, "DD-PBE0": 7.0, "HISS": 6.6, "HSE06, relaxed": 6.9}, "range_in_decades": 0.4, "H's_rate_over_D's": 1.4}}, "notes": ["Its rates, and H's over D's (in r²SCAN), count the other saddles given too, while the barrier and the prefactor beside them are those of r²SCAN's highest alone. A height over it is from single points at both saddles, as the search left them, with spin tested only at a narrow gap. Relaxed HSE06 takes HSE06's."]}, {"hop": "the proton moves to another O", "saddles_on_the_way": 2, "H_moves_Å": [2.2], "film's_change": {"furthest_move": "Zn by 0.96 Å", "move_over_0.5_Å": "1 Zn and 2 O", "bonds_broken": "1 Sn–O and 2 Zn–O", "bonds_made": "1 In–O and 1 Zn–O"}, "saddle": {"its_unstable_mode_moves_most": "H", "hydrogen": [{"nearest_O_Å": 1.155, "next_O_Å": 1.38, "between_those_O_Å": 2.52, "nearest_O's_metals": "Sn at 2.10 Å (6 O), Sn at 2.32 Å (5 O), In at 2.37 Å (6 O)", "Bader_charge_e": 0.61}], "atoms_within_3.5_Å_of_the_moving_H_xyz": "H 0.00 0.00 0.00; O 0.18 -0.74 -0.87; O -0.34 1.09 0.79; Sn -1.62 -0.32 -1.86; O -2.40 -0.86 0.55; O 0.20 -1.48 2.22; In 0.44 2.60 -0.59; O -1.17 1.67 -1.83; Zn -2.29 0.96 1.34; In 0.22 0.56 2.83; In 2.18 -0.24 -2.02; Ga -1.54 -1.95 1.86; Sn -0.15 -3.03 -0.79; O 2.46 1.75 -1.22; O 2.28 0.83 2.34; O -1.82 -2.39 -1.74", "imaginary_wavenumber_cm⁻¹": 789}, "end": {"hydrogen_is": "a hydroxyl", "hydrogen": [{"nearest_O_Å": 0.995, "next_O_Å": 1.9, "between_those_O_Å": 2.83, "nearest_O's_metals": "Sn at 2.16 Å (6 O), Sn at 2.27 Å (5 O), In at 2.45 Å (6 O)", "Bader_charge_e": 0.62}]}, "end_over_the_start_eV": {"r²SCAN": 0.44, "HSE06": 0.55, "DD-PBE0": 0.57, "HISS": 0.74, "HSE06, relaxed": 0.56}, "barrier_eV": {"r²SCAN": 0.79, "HSE06": 0.88, "DD-PBE0": 0.9, "HISS": 1.08, "HSE06, relaxed": 0.88}, "barrier's_range_across_methods": {"eV": 0.29, "percent_of_their_mean": 32}, "zero-point_change_eV": -0.15, "rates": {"100 °C": {"prefactor_THz": 2600.0, "log10_of_the_rate_per_second": {"r²SCAN": 4.7, "HSE06": 3.5, "DD-PBE0": 3.2, "HISS": 0.8, "HSE06, relaxed": 3.5}, "range_in_decades": 3.9, "H's_rate_over_D's": 4.1}, "250 °C": {"prefactor_THz": 690.0, "log10_of_the_rate_per_second": {"r²SCAN": 7.2, "HSE06": 6.3, "DD-PBE0": 6.2, "HISS": 4.4, "HSE06, relaxed": 6.4}, "range_in_decades": 2.8, "H's_rate_over_D's": 2.8}, "400 °C": {"prefactor_THz": 350.0, "log10_of_the_rate_per_second": {"r²SCAN": 8.6, "HSE06": 7.9, "DD-PBE0": 7.8, "HISS": 6.5, "HSE06, relaxed": 8.0}, "range_in_decades": 2.2, "H's_rate_over_D's": 2.2}}}, {"hop": "the proton moves to another O", "saddles_on_the_way": 2, "H_moves_Å": [2.83], "film's_change": {"furthest_move": "Zn by 0.96 Å", "move_over_0.5_Å": "1 Zn, 2 O and 1 Sn", "bonds_broken": "1 Sn–O and 2 Zn–O", "bonds_made": "1 In–O, 1 Sn–O and 1 Zn–O"}, "saddle": {"its_unstable_mode_moves_most": "H", "hydrogen": [{"nearest_O_Å": 1.196, "next_O_Å": 1.27, "between_those_O_Å": 2.42, "nearest_O's_metals": "Zn at 2.05 Å (4 O), Sn at 2.08 Å (5 O), In at 2.26 Å (6 O)", "Bader_charge_e": 0.6}], "atoms_within_3.5_Å_of_the_moving_H_xyz": "H 0.00 0.00 0.00; O 1.01 -0.23 0.60; O -1.21 0.35 -0.16; In -0.82 -0.60 1.87; In -0.48 1.49 -1.90; O 0.43 2.52 -0.14; Zn 2.01 1.57 0.59; O -0.72 -2.56 1.09; Sn 2.62 -1.46 0.13; O 1.51 0.54 -2.55; Zn -3.15 -0.13 0.12; O -1.10 1.45 2.71; O -0.71 -2.22 -2.51; In -1.26 3.00 1.25", "imaginary_wavenumber_cm⁻¹": 1051}, "end": {"hydrogen_is": "a hydroxyl", "hydrogen": [{"nearest_O_Å": 0.97, "next_O_Å": 2.45, "between_those_O_Å": 3.2, "nearest_O's_metals": "Zn at 2.13 Å (4 O), Sn at 2.30 Å (6 O), In at 2.32 Å (6 O)", "Bader_charge_e": 0.56}]}, "end_over_the_start_eV": {"r²SCAN": 0.39, "HSE06": 0.56, "DD-PBE0": 0.58, "HISS": 0.75, "HSE06, relaxed": 0.55}, "barrier_eV": {"r²SCAN": 0.93, "HSE06": 0.94, "DD-PBE0": 0.96, "HISS": 1.04, "HSE06, relaxed": 0.95}, "barrier's_range_across_methods": {"eV": 0.12, "percent_of_their_mean": 12}, "zero-point_change_eV": -0.14, "rates": {"100 °C": {"prefactor_THz": 1300.0, "log10_of_the_rate_per_second": {"r²SCAN": 2.6, "HSE06": 2.4, "DD-PBE0": 2.2, "HISS": 1.0, "HSE06, relaxed": 2.2}, "range_in_decades": 1.6, "H's_rate_over_D's": 5.5}, "250 °C": {"prefactor_THz": 300.0, "log10_of_the_rate_per_second": {"r²SCAN": 5.5, "HSE06": 5.4, "DD-PBE0": 5.3, "HISS": 4.4, "HSE06, relaxed": 5.3}, "range_in_decades": 1.1, "H's_rate_over_D's": 3.2}, "400 °C": {"prefactor_THz": 150.0, "log10_of_the_rate_per_second": {"r²SCAN": 7.2, "HSE06": 7.1, "DD-PBE0": 7.0, "HISS": 6.3, "HSE06, relaxed": 7.0}, "range_in_decades": 0.9, "H's_rate_over_D's": 2.5}}}]}, {"charge": "−1", "start": {"hydrogen_is": "H on metal", "hydrogen": [{"nearest_O_Å": 2.299, "its_metals": "Zn at 1.57 Å (3 O), Zn at 1.73 Å (4 O)", "Bader_charge_e": -0.45}]}, "search": "22 relaxations at neighbouring places, 12 NEBs and 20 saddles", "ionising": "It can give electrons to the conduction band, as it becomes a hydroxyl. In r²SCAN the lowest such way found has its top 1.26 eV over the start. That is only an upper bound, and has no rate, since the band lies well over its true edge at this k-point. That way is lower than any hop that was found at this charge, so in r²SCAN it would probably ionise first.", "hops": [{"hop": "H moves among the metals", "saddles_on_the_way": 2, "H_moves_Å": [3.92], "film's_change": {"furthest_move": "O by 1.57 Å", "move_over_0.5_Å": "3 O", "bonds_broken": "1 In–O and 1 Sn–O", "bonds_made": "1 In–O, 1 Sn–O and 1 Zn–O"}, "saddle": {"its_unstable_mode_moves_most": "O", "hydrogen": [{"nearest_O_Å": 2.071, "its_metals": "Ga at 1.54 Å (3 O), Zn at 2.05 Å (4 O)", "Bader_charge_e": -0.42}], "moving_O's_metals": "Ga at 1.82 Å (3 O), Zn at 1.88 Å (4 O), Zn at 1.96 Å (4 O)", "atoms_within_3.5_Å_of_the_moving_O_xyz": "O 0.00 0.00 0.00; Ga 0.98 0.26 -1.51; Zn -0.63 -1.59 0.80; Zn -0.58 1.66 0.86; H 0.22 1.39 -2.25; O -0.95 0.59 2.45; O 2.54 -1.56 -0.06; Zn -2.76 0.43 -1.16; O -1.11 -2.71 -0.77; O 0.18 3.02 -0.38; O 2.72 0.85 -1.20; O 1.26 -1.11 -2.72; In 3.07 0.13 1.19; Zn -0.40 -2.22 -2.45; O -2.49 -1.62 1.65; O -3.11 1.22 0.79; O -1.89 -0.75 -2.78", "imaginary_wavenumber_cm⁻¹": 113}, "end": {"hydrogen_is": "H on metal", "hydrogen": [{"nearest_O_Å": 2.184, "its_metals": "Ga at 1.68 Å (4 O), In at 1.98 Å (6 O)", "Bader_charge_e": -0.44}]}, "end_over_the_start_eV": {"r²SCAN": 0.8, "HSE06": 0.83, "DD-PBE0": 0.85, "HISS": 1.09, "HSE06, relaxed": 0.84}, "barrier_eV": {"r²SCAN": 1.38, "HSE06": 1.36, "DD-PBE0": 1.36, "HISS": 1.37, "HSE06, relaxed": 1.37}, "barrier's_range_across_methods": {"eV": 0.03, "percent_of_their_mean": 2}, "zero-point_change_eV": -0.01, "rates": {"100 °C": {"prefactor_THz": 64.0, "log10_of_the_rate_per_second": {"r²SCAN": -4.9, "HSE06": -4.5, "DD-PBE0": -4.5, "HISS": -4.7, "HSE06, relaxed": -4.7}, "range_in_decades": 0.4, "H's_rate_over_D's": 1.0}, "250 °C": {"prefactor_THz": 72.0, "log10_of_the_rate_per_second": {"r²SCAN": 0.5, "HSE06": 0.8, "DD-PBE0": 0.8, "HISS": 0.6, "HSE06, relaxed": 0.7}, "range_in_decades": 0.3, "H's_rate_over_D's": 1.0}, "400 °C": {"prefactor_THz": 77.0, "log10_of_the_rate_per_second": {"r²SCAN": 3.5, "HSE06": 3.7, "DD-PBE0": 3.7, "HISS": 3.6, "HSE06, relaxed": 3.6}, "range_in_decades": 0.2, "H's_rate_over_D's": 1.0}}}]}], "note_on_the_runs": "A run of rough relaxations has up to four, with the time of all and the steps of the longest.", "run_times": ["rough r²SCAN relaxations of a search, in our DFT code, 11 runs (146 atoms): 144 to 706 s each on 4 vCPUs (AMD EPYC, Intel Xeon).", "rough r²SCAN bands, with their saddles and descents, in our DFT code, 38 runs (146 atoms): 207 to 6,757 s each on 4 vCPUs (AMD EPYC, Intel Xeon).", "r²SCAN saddle search and single point, in our DFT code, 6 runs (146 atoms): 143 to 1,480 s each on 8 vCPUs (AMD EPYC, Intel Xeon).", "a rough r²SCAN saddle and its descents, in our DFT code, 2 runs (146 atoms): 276 to 279 s each on 4 vCPUs (AMD EPYC 9755).", "single points in HSE06, DD-PBE0, HISS, with the search for lower states, in our DFT code, 5 runs (146 atoms): 37 to 58 s each on one H100.", "HSE06 saddle search and single point, in our DFT code, 3 runs (146 atoms): 28 to 40 s each on one H100.", "r²SCAN relaxation and single point, in our DFT code, 5 runs (146 atoms): 122 to 422 s each on 8 vCPUs (AMD EPYC, Intel Xeon).", "HSE06 relaxation and single point, in our DFT code, 3 runs (146 atoms): 28 to 37 s each on one H100.", "the whole cell's rough r²SCAN force constants, by finite differences, in our DFT code, 11 runs (146 atoms): 134 to 182 s each on one H100.", "single points in HSE06, DD-PBE0, HISS, with the search for lower states, in our DFT code, 5 runs (146 atoms): 682 to 1,174 s each on 16 vCPUs (AMD EPYC, Intel Xeon).", "HSE06 saddle search and single point, in our DFT code, 2 runs (146 atoms): 523 to 982 s each on 16 vCPUs (AMD EPYC, Intel Xeon).", "HSE06 relaxation and single point, in our DFT code, 2 runs (146 atoms): 280 to 606 s each on 16 vCPUs (AMD EPYC, Intel Xeon).", "single points in r²SCAN, HSE06, DD-PBE0, HISS, with the search for lower states, in our DFT code, 6 runs (146 atoms): 41 to 64 s each on one H100."]}